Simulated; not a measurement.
{"formula": "Ba2ZnO3", "space_group": "C2/c", "property": "electronic permittivity and Born charges", "method": {"name": "HSE06 perturbation theory, with the ions held, on the structure from r²SCAN", "program": "dft", "known_error": "In our tests of HSE06 on 19 crystals without moments, the electronic permittivity was typically 2% from the measured one, and at worst 35% too low."}, "notes": ["Those differ slightly, which adds to the error of any difference between the runs, and can by itself fail a check.", "The indices and the reflectance, at normal incidence, hold well below the gap and above the vibrations, and the polarisability is by Clausius and Mossotti's relation. A single permittivity is a mean over directions, and the single index and the reflectance follow from the mean electronic permittivity. The principal indices are listed lowest first, and the birefringence is their spread.", "Tensors have x along a and y in the plane of a and b, and a Born tensor is that of the atom at its site's listed position, with a row for each direction of the field. An element's sites are numbered in the structure's order.", "The structure's stability wasn't tested in HSE06.", "The remaining notes are on the crystal's structure and ground state.", "A crystal with this formula and space group has been made, but this one began from another, predicted structure, and needn't have the same arrangement of atoms.", "The gap in r²SCAN is typically 20 to 30% too narrow, by our tests."], "caution": "Some of these results are doubtful; see the notes after them.", "values": {"electronic_permittivity": 3.66, "refractive_index": 1.91, "principal_refractive_indices": [1.9, 1.918, 1.922], "birefringence": 0.022, "reflectance_below_the_gap": 0.098, "electronic_polarisability_Å3_per_formula_unit": 12.4, "electronic_permittivity_tensor": [[3.62, 0, 0.03], [0, 3.69, 0], [0.03, 0, 3.66]], "born_charges_e": [{"site": "Ba", "mean": 2.64, "tensor": [[2.49, -0.09, -0.07], [0.02, 2.65, -0.15], [-0.07, -0.15, 2.79]]}, {"site": "Zn", "mean": 1.75, "tensor": [[1.6, 0, 0.51], [0, 2.0, 0], [0.51, 0, 1.65]]}, {"site": "O1", "mean": -2.36, "tensor": [[-2.16, 0, -0.13], [0, -2.71, 0], [-0.11, 0, -2.2]]}, {"site": "O2", "mean": -2.34, "tensor": [[-2.21, 0.18, -0.11], [0.2, -2.3, 0.05], [-0.13, 0.03, -2.52]]}]}, "structure": {"cell": {"a": 10.648, "b": 6.598, "c": 6.818, "beta": 112.9}, "sites": [["Ba", "8f", 0.1628, 0.1643, 0.1909], ["Zn", "4e", 0, 0.6003, 0.25], ["O", "4e", 0, 0.8922, 0.25], ["O", "8f", 0.1588, 0.4783, 0.447]], "relaxed_in": "r²SCAN", "starting_structure": "a calculated one from the Alexandria database"}, "ground_state": {"method": "r²SCAN", "program": "dft", "energy_above_hull_meV_per_atom": 48, "magnetic_order": "none"}, "notes_on_the_results": {"notes": ["The field's k-mesh was a little too coarse. So HSE06's response is corrected by two thirds of the change that r²SCAN shows from that mesh to a converged one, since HSE06's electronic permittivity changed by about that share in our tests. Uncorrected, the mean electronic permittivity is 3.62.", "The remaining notes are on the crystal's structure and ground state.", "The crystal lies 48 meV per atom above another structure of this formula, a measured one (COD 2002534) in space group C2/c too but with its atoms arranged differently."]}, "run_times": {"this_property": ["HSE06 single point (12 atoms, 16 k-points): 17 s on 16 vCPUs (AMD EPYC).", "HSE06 DFPT permittivity and Born charges with their ground state (12 atoms, 16 k-points): 5.5 min on 16 vCPUs (AMD EPYC).", "r²SCAN DFPT permittivity and Born charges with their ground state (12 atoms, 16 k-points): 60 s on 4 vCPUs (AMD EPYC).", "r²SCAN DFPT permittivity and Born charges with their ground state (12 atoms, 48 k-points, further k-points of its own for the field's response): 15 s on 16 vCPUs (AMD EPYC).", "Together these used 1.7 vCPU-hours."]}}